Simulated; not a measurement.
{"series": "Knocking Ga, kicked with one shared ligand, off bare amorphous InGaZnO₄, along the normal, after a modification (O replaced by 2 F)", "what_changes": "the coverage, and with it the site", "about": "These values are gathered from the members' own records, and the series may have further members that aren't given here. A pair of members is compared in the methods that have both. The methods disagree on it if two put it in opposite orders, each by more than any stated margin, and it's otherwise too close to tell if one is within that margin. Signs are counted likewise. A percentage is null where the mean size is within the margin. Agreement between methods doesn't show that they're right.", "quantities": [{"quantity": "the least kick that takes it off, in eV", "methods_and_checks": ["Molecular dynamics in r²SCAN in VASP, on few k-points, with each threshold found to within 3%. Where surfaces are compared, each has one site, chosen for its few bonds to the host, and beside a foreign atom if any is. It needn't be the easiest site. A group's atoms all get the same velocity, and the threshold for a recoil of just one of them could be quite different. A sample was searched again in other functionals. Three thresholds in r²SCAN were checked against electron-beam damage. A threshold's largest part is the energy to free an atom, which was checked by 24 elements' cohesive energies, without zero-point or spin–orbit terms. In r²SCAN those are a mean of 0.36 eV (6%) off, and the differences between elements 0.51 eV (25%), of which 94% have the right sign. The three thresholds meet the marks that were set beforehand, and those differences miss theirs, of 20%. Neither check has a surface of this sort, so it's unchecked."], "members": [{"member": "1 in the cell, or 0.9 per nm²: GaF from atom 90, with 5 bonds to F, In and O", "note": "GaFO leaves.", "r²SCAN": 16.7}, {"member": "4 in the cell, or 3.4 per nm²: GaF from atom 86, with 5 bonds to F, O and Zn", "note": "GaF₃ leaves. After a weaker kick it comes back while moving fast sideways, and might then bounce off.", "r²SCAN": 14.5}]}, {"quantity": "the frozen removal energy, in eV", "methods_and_checks": ["In VASP, on few k-points. The energy to take the kicked atoms far away with every atom frozen, theirs and the slab's, as single points on the r²SCAN structure. The slab and the free atoms are each neutral, and each the lowest that a few starting spins led to. The other methods start from r²SCAN's electronic states, and only rVV10 has long-range dispersion. Nothing relaxes, so it's more than a desorption energy. It can't be measured."], "members": [{"member": "1 in the cell, or 0.9 per nm²: GaF from atom 90, with 5 bonds to F, In and O", "r²SCAN": 9.05, "r²SCAN+rVV10": 9.33, "PBEsol": 8.79, "RPBE": 6.97, "HSE06": 9.07}, {"member": "4 in the cell, or 3.4 per nm²: GaF from atom 86, with 5 bonds to F, O and Zn", "r²SCAN": 9.86, "r²SCAN+rVV10": 10.16, "PBEsol": 9.4, "RPBE": 7.54, "HSE06": 9.89}], "agreement": {"margin": 0.1, "all methods": {"on_each_member's_sign": {"agree": 2, "disagree": 0}, "on_each_pair's_order": {"agree": 1, "disagree": 0}}, "r²SCAN+rVV10 against r²SCAN": {"on_each_member's_sign": {"agree": 2, "disagree": 0}, "on_each_pair's_order": {"agree": 1, "disagree": 0}, "mean_difference": 0.29, "mean_absolute_difference_as_percent_of_the_mean_size": 3.1, "mean_absolute_difference_in_changes_between_members_as_percent_of_their_mean_size": 2.5}, "PBEsol against r²SCAN": {"on_each_member's_sign": {"agree": 2, "disagree": 0}, "on_each_pair's_order": {"agree": 1, "disagree": 0}, "mean_difference": -0.36, "mean_absolute_difference_as_percent_of_the_mean_size": 3.8, "mean_absolute_difference_in_changes_between_members_as_percent_of_their_mean_size": 24.7}, "RPBE against r²SCAN": {"on_each_member's_sign": {"agree": 2, "disagree": 0}, "on_each_pair's_order": {"agree": 1, "disagree": 0}, "mean_difference": -2.2, "mean_absolute_difference_as_percent_of_the_mean_size": 23.3, "mean_absolute_difference_in_changes_between_members_as_percent_of_their_mean_size": 29.6}, "HSE06 against r²SCAN": {"on_each_member's_sign": {"agree": 2, "disagree": 0}, "on_each_pair's_order": {"agree": 1, "disagree": 0}, "mean_difference": 0.025, "mean_absolute_difference_as_percent_of_the_mean_size": 0.3, "mean_absolute_difference_in_changes_between_members_as_percent_of_their_mean_size": 1.2}}}]}